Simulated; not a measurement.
{"formula": "BaCu2Si2O7", "space_group": "Pnma", "property": "core-level binding energy in X-ray photoemission", "of": {"line": "Ba 3d5/2"}, "method": {"name": "HSE06 without the valence electrons' spin–orbit coupling, with a core electron taken out of one atom in a supercell of 96 atoms, and the valence electrons relaxed (ΔSCF)", "program": "dft", "known_error": "In our tests without moments, this calculation in HSE06 put 15 measured lines of elements past Ti too low by 0.4 to 2.8 eV, and in our runs it put the 3d lines of Ba and Cs about 5 eV below estimates that add r²SCAN's shift to the metal's measured line, so only differences between one element's crystals should be set against measurements."}, "notes": ["The spins were started in the crystal's antiferromagnetic order.", "Counted from the valence band's top, an energy tells as much of that top as of the atom's charge, and a spectrum that is counted from the Fermi level would lie higher.", "The energies are the calculation's own, with no measured line to set their scale. In the supercell, the DFT code's search for a lower state of the electrons was off. Satellites, vibrations and surfaces are left out.", "The remaining notes are on the crystal's structure and ground state.", "r²SCAN can choose the wrong magnetic order, or give one to a crystal that really has none."], "caution": "The crystal's structure or ground state is in some doubt; see the notes after the results.", "values": {"binding_energy_from_the_valence_band_top_eV": 773.88, "counted_from": "the valence band's top"}, "structure": {"cell": {"a": 6.854, "b": 13.147, "c": 6.939}, "sites": [["Ba", "4c", 0.0108, 0.25, 0.0393], ["Cu", "8d", 0.2241, 0.5037, 0.7882], ["Si", "8d", 0.0002, 0.634, 0.4774], ["O", "4c", 0.4044, 0.25, 0.9894], ["O", "8d", 0.0729, 0.1162, 0.7412], ["O", "8d", 0.1695, 0.1332, 0.3596], ["O", "8d", 0.1818, 0.5575, 0.5294]], "relaxed_in": "r²SCAN", "starting_structure": "a measured one from the Crystallography Open Database"}, "ground_state": {"method": "r²SCAN", "program": "dft", "energy_above_hull_meV_per_atom": 6, "magnetic_order": "antiferromagnetic"}, "notes_on_the_results": {"notes": ["The same calculation in plain r²SCAN gives 777.94 eV. Part of that difference is the core's own, and alike in all of the element's crystals.", "The hole leaves the supercell charged. The DFT code adds 0.49 eV for its periodic images, with the electrons' permittivity of 3.4 to 4.1 that it gives in PBEsol+U.", "The remaining notes are on the crystal's structure and ground state.", "Without a U, the gap in r²SCAN of a compound with moments on an open d shell can be several times too narrow."]}, "run_times": {"this_property": ["HSE06 single point (48 atoms, 16 k-points, spin-polarised): 2.6 min on 16 vCPUs (AMD EPYC).", "PBEsol+U DFPT permittivity and Born charges with their ground state (48 atoms, 36 k-points, 144-point k-mesh for the field's response in a reduced basis, spin-polarised): 14 min on 32 vCPUs (AMD EPYC).", "pydefect, image-charge correction: 2 s on 4 vCPUs (AMD EPYC).", "HSE06 ΔSCF core-level binding energy from a ground state and a core-hole run (96 atoms, 8 k-points, spin-polarised): 2.0 h on 32 vCPUs (Intel Xeon).", "r²SCAN single point (48 atoms, 16 k-points, spin-polarised): 28 s on 16 vCPUs (AMD EPYC).", "r²SCAN ΔSCF core-level binding energy from a ground state and a core-hole run (96 atoms, 8 k-points, spin-polarised): 5.3 min on 16 vCPUs (AMD EPYC).", "Together these used 72 vCPU-hours."]}}